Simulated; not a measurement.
{"film": "amorphous HfSiO₄", "guest": "Zn", "method": "Plane-wave PAW DFT in our DFT code, at Γ, in fixed periodic cells with one added atom of the guest. Many starts were proposed by a learned potential, and r²SCAN found every structure here, with a cutoff of 330 eV, coarse grids and a held total spin. Energies are single points at those structures, with a free spin and the program's search for lower electronic states, in r²SCAN, r²SCAN+rVV10 and PBEsol at 570 eV, and in HSE06 and DD-PBE0 at 510 eV. (The cutoffs are smooth, and the program's warnings quote their upper ends, 10% higher.) Another method may prefer another site, spin or path than r²SCAN's. DD-PBE0 is PBE0 with 1/ε∞ of exact exchange, here 0.33. A full shell with a wide gap was tested for a magnetic state only in r²SCAN. There is no spin–orbit coupling, and no thermal or zero-point term. A cell's highest filled and lowest empty Kohn–Sham levels are given where they lie at the guest, shifted for its images, which can put them outside the gap.", "cells": "The film is modelled by 6 periodic cells, with no surface, which were chosen from 8 for a low energy, a wide gap and few dangling bonds. First the learned potential PET-MAD-S 1.6 quenched them from the melt at a median rate of about 70 K/ps, with springs to keep hot anions from pairing. r²SCAN, in an earlier build of our DFT code, then aged each by keeping whichever of over 100 local disturbances lowered it, and r²SCAN+rVV10 relaxed it to zero stress. This record uses 3 of them.", "check_against_measurements": "We found no measured energy of solution or charge level to check these against. Ten ions' bonds in silica, two silicate glasses and As₂Se₃ were a mean of 3.7% from those in X-ray absorption, and mostly too long, which missed our mark of 3%. The measured ions have compensating charges nearby, which these lack, and six are in a glass of another composition.", "known_errors": "Cells scatter by a median 0.14 eV, and in 10 trials another seed's first search moved the stablest energy by a mean of 0.15 eV (each about 6% of a typical one), and at worst by 0.65 eV. In cells four times as large, 9 energies at charge +1 moved by a mean of 0.02 eV (about 1%), 16 at +2 by 0.10 eV (2%), and 10 at higher charges by 0.25 eV (5%), and at worst by 0.53 eV. About a tenth of charged sites have a potential that is centred away from the guest, and can be further off. VASP's r²SCAN, at the same structures, differed from 21 energies of solution by a mean of 0.04 eV (1.5%). A search twice as hard found a site over 0.1 eV lower for 16 of 81 charges, and ended that much higher for 3. Real films have rarer and deeper sites, and other defects, than a few small cells do, and their density may differ.", "film_alone": {"atoms_in_a_cell": {"Hf": 18, "O": 72, "Si": 18}, "density_g_per_cm3": 5.52, "r²SCAN_permittivity_at_Γ_as_a_median_of_three_cells": {"static": 8.7, "optical": 3.03}, "gap_at_Γ_eV": {"r²SCAN": 4.81, "r²SCAN+rVV10": 4.77, "PBEsol": 4.25, "HSE06": 5.96, "DD-PBE0": 7.52}}, "definitions": "An energy of solution is that of moving one atom from its own crystal (hcp Zn, relaxed in each semilocal method on a dense mesh), or from the vacuum, to the lowest site found in a cell. Any electrons go to or from the middle of that method's gap. A real contact sets another Fermi level, and each eV higher adds the charge × 1 eV, so a negative energy needn't mean that the metal dissolves. A charge is the whole cell's, and needn't be the guest's oxidation state. Its images are corrected by Kumagai and Oba's scheme. Charges from 0 to +2 were tried. A learned potential relaxed over 100 starts in a cell, in its voids and its bonds, and at each charge r²SCAN relaxed the lowest few and some others. In cell 1 r²SCAN also started from low sites found there for Hf, Cu and Co. In cell 2 r²SCAN also started from low sites found there for Ge, Pt and Sb. In cell 3 r²SCAN also started from low sites found there for Ni, Mg and Ga. The guest replaces no atom, so a slow reaction with the film could end lower. A charge has values only if r²SCAN leaves no loose electron, hole or spin in the film in at least half of the cells, though the film's own bonds may take up or give a pair of electrons. A level under 0 or over the gap lies in a band. Two of the film's atoms count as bonded up to 0.33 Å over their covalent radii's sum, unless both are Si, Ge, B or P and they share two or more N, O or C neighbours. A bond is listed as broken or made only if their distance also changes by over 0.5 Å, and a metal's contacts with metals, Si or Ge aren't listed.", "stablest_charge_at_mid-gap": {"r²SCAN": "+2", "r²SCAN+rVV10": "+2", "PBEsol": "+2", "HSE06": "+2", "DD-PBE0": "+2"}, "its_mean_energy_of_solution_eV": {"from_its_crystal": {"r²SCAN": -0.09, "r²SCAN+rVV10": -0.21, "PBEsol": 0.16}, "from_the_free_atom": {"r²SCAN": -1.57, "r²SCAN+rVV10": -1.89, "PBEsol": -1.43, "HSE06": -1.71, "DD-PBE0": -2.04}}, "mean_charge_levels_over_the_valence_edge_eV": {"r²SCAN": {"+2/0": 3.06}, "r²SCAN+rVV10": {"+2/0": 3.04}, "PBEsol": {"+2/0": 2.68}, "HSE06": {"+2/0": 3.92}, "DD-PBE0": {"+2/0": 4.84}}, "methods_agree_on": {"the_stablest_charge": true, "the_sign_from_its_crystal": false, "the_sign_from_the_free_atom": true}, "by_charge": {"0": {"mean_from_its_crystal_eV": {"r²SCAN": 1.22, "r²SCAN+rVV10": 1.09, "PBEsol": 1.27}, "mean_from_the_free_atom_eV": {"r²SCAN": -0.25, "r²SCAN+rVV10": -0.59, "PBEsol": -0.31, "HSE06": 0.18, "DD-PBE0": 0.13}, "r²SCAN_lowest_sites": {"cell 1": {"from_its_crystal_eV": 1.44, "film's_bonds_changed": {"broken": {"Hf–O": 1}, "made": {"Hf–O": 4}}, "neighbours_Å": "O 2.13, O 2.18, O 2.35, Hf 2.81, Hf 2.81", "guest's_Bader_charge_e": 0.25, "cell's_moment_μB": 0, "highest_filled_level": {"over_the_film's_valence_edge_eV": 1.87, "share_on_the_guest": 0.44}, "atoms_within_3.6_Å_of_the_guest_xyz": "O 0.17 1.42 1.58; O 0.96 -1.84 0.70; O -1.54 -0.45 1.72; O 2.74 0.19 -0.14; Hf -2.60 -1.06 0.10; Hf 0.14 -0.38 -2.78; Si -1.01 0.83 2.57; Hf 2.13 1.76 1.17; O -1.40 -2.65 -0.32; O -2.02 -0.70 -2.29; O 1.30 1.51 -2.45; Si -0.04 -3.12 0.49; O -1.20 1.83 -2.59; O 2.39 0.02 2.46; Hf 2.90 -1.58 1.12; O 0.13 -2.39 -2.61"}, "cell 2": {"from_its_crystal_eV": 1.39, "film's_bonds_changed": "none", "neighbours_Å": "O 2.35, Hf 3.04", "guest's_Bader_charge_e": 0.17, "cell's_moment_μB": 0, "highest_filled_level": {"over_the_film's_valence_edge_eV": 2.02, "share_on_the_guest": 0.62}, "atoms_within_3.6_Å_of_the_guest_xyz": "O -1.37 0.53 -1.83; O 1.73 -2.43 -0.02; Hf -2.10 0.92 2.00; O 1.93 0.01 -2.40; O -0.32 0.35 3.17; O 3.20 -0.29 -0.05; O -0.99 2.55 1.72; O 2.47 2.08 -0.76; Si 2.99 0.64 -1.37; O -3.28 0.74 0.46; Hf -3.18 -0.18 -1.22; O -2.22 -1.14 2.37"}, "cell 3": {"from_its_crystal_eV": 0.84, "film's_bonds_changed": "none", "neighbours_Å": "O 2.13, Hf 2.83", "guest's_Bader_charge_e": 0.27, "cell's_moment_μB": 0, "highest_filled_level": {"over_the_film's_valence_edge_eV": 2.01, "share_on_the_guest": 0.53}, "atoms_within_3.6_Å_of_the_guest_xyz": "O -0.14 1.17 1.77; O -1.56 -1.62 1.62; O 1.03 -2.18 1.47; Hf -2.11 -1.73 -0.74; O -1.83 2.15 -0.57; O 2.40 1.49 0.57; O 0.47 2.51 -1.71; Si -0.44 -2.79 1.65; O -2.91 0.68 1.37; O -2.80 -0.37 -1.90; O 2.38 -0.19 -2.43; Hf 1.43 2.32 2.05; O -1.07 -2.19 -2.47"}}}, "+1": {"mean_from_its_crystal_eV": {"r²SCAN": 0.93, "r²SCAN+rVV10": 0.8, "PBEsol": 1.17}, "mean_from_the_free_atom_eV": {"r²SCAN": -0.55, "r²SCAN+rVV10": -0.88, "PBEsol": -0.42, "HSE06": -0.37, "DD-PBE0": -0.57}, "r²SCAN_lowest_sites": {"cell 1": {"charge_correction_in_that_eV": 0.19, "film's_bonds_changed": {"broken": {"Hf–O": 2}, "made": {"Hf–O": 3}}, "neighbours_Å": "O 2.07, O 2.22, O 2.32, O 2.40", "guest's_Bader_charge_e": 0.83, "cell's_moment_μB": 1.0, "guest's_Hirshfeld_moment_μB": 0.54, "highest_filled_level": {"over_the_film's_valence_edge_eV": 3.29, "share_on_the_guest": 0.54}, "atoms_within_3.6_Å_of_the_guest_xyz": "O 1.61 -1.25 -0.35; O 0.63 1.99 -0.74; O -0.03 0.50 2.27; O -0.43 -0.46 -2.32; O -2.80 0.40 -1.46; O -0.14 -2.80 1.52; Si 2.97 -0.54 -1.09; Si -1.75 0.46 -2.67; Si -1.07 1.79 2.49; Si 0.00 3.27 0.03; O -0.41 2.93 1.56; O 2.48 0.60 -2.17; O -3.06 -1.38 0.47; Si 1.23 -0.04 3.18; Hf 1.77 -2.79 1.01; O 2.14 -1.24 2.46; O -1.11 1.93 -2.74"}, "cell 2": {"from_its_crystal_eV": 1.14, "charge_correction_in_that_eV": 0.22, "film's_bonds_changed": "none", "neighbours_Å": "O 1.98, O 2.07", "guest's_Bader_charge_e": 0.78, "cell's_moment_μB": 1.0, "guest's_Hirshfeld_moment_μB": 0.62, "highest_filled_level": {"over_the_film's_valence_edge_eV": 1.69, "share_on_the_guest": 0.63}, "lowest_empty_level": {"over_the_film's_valence_edge_eV": 3.3, "share_on_the_guest": 0.56}, "atoms_within_3.6_Å_of_the_guest_xyz": "O -1.61 0.41 -1.07; O 1.48 -0.03 -1.45; Si 2.71 0.55 -0.55; O 2.21 1.99 0.08; O 1.41 -2.50 0.80; O 2.97 -0.41 0.73; Si -1.72 0.13 -2.67; O -0.43 -0.80 -3.12; Hf -3.48 -0.32 -0.44"}, "cell 3": {"from_its_crystal_eV": 0.71, "charge_correction_in_that_eV": 0.2, "film's_bonds_changed": {"broken": {"Hf–O": 1}}, "neighbours_Å": "O 2.08, O 2.09, O 2.17", "guest's_Bader_charge_e": 0.83, "cell's_moment_μB": 1.0, "guest's_Hirshfeld_moment_μB": 0.49, "highest_filled_level": {"over_the_film's_valence_edge_eV": 2.5, "share_on_the_guest": 0.51}, "lowest_empty_level": {"over_the_film's_valence_edge_eV": 3.88, "share_on_the_guest": 0.41}, "atoms_within_3.6_Å_of_the_guest_xyz": "O 0.69 0.89 1.75; O -0.75 -1.73 0.90; O 1.25 -0.37 -1.74; Si -2.05 -1.46 1.87; Hf 0.23 0.72 -3.17; Si 2.86 -0.54 -1.52; O -1.11 3.03 0.62; O 3.33 0.44 -0.32; Si 1.59 0.54 3.09; O -3.07 1.70 -0.55; O -1.74 1.02 -2.94; O -3.31 -0.88 1.03; Hf 0.05 2.84 2.18"}}}, "+2": {"mean_from_its_crystal_eV": {"r²SCAN": -0.09, "r²SCAN+rVV10": -0.21, "PBEsol": 0.16}, "mean_from_the_free_atom_eV": {"r²SCAN": -1.57, "r²SCAN+rVV10": -1.89, "PBEsol": -1.43, "HSE06": -1.71, "DD-PBE0": -2.04}, "r²SCAN_lowest_sites": {"cell 1": {"from_its_crystal_eV": -0.46, "charge_correction_in_that_eV": 0.71, "film's_bonds_changed": {"broken": {"Hf–O": 2}, "made": {"Hf–O": 3}}, "neighbours_Å": "O 1.89, O 1.91, O 2.06", "guest's_Bader_charge_e": 1.39, "cell's_moment_μB": 0, "atoms_within_3.6_Å_of_the_guest_xyz": "O 1.13 -1.45 -0.45; O 0.07 1.73 -0.79; O -0.48 0.24 1.99; O -0.89 -0.67 -2.30; Si 2.53 -0.76 -1.21; O 1.94 0.38 -2.24; O 3.10 -0.22 0.29; Si -0.51 3.08 -0.06; Si 0.75 -0.27 3.04; Si -1.57 1.54 2.35; O -0.91 2.72 1.46; O 1.67 -1.47 2.35; O -0.62 -3.01 1.42; Hf 1.30 -3.05 0.92; Hf 0.58 1.81 -2.92; Si -2.22 0.24 -2.71; O -3.22 0.19 -1.46"}, "cell 2": {"from_its_crystal_eV": 0.34, "charge_correction_in_that_eV": 0.59, "film's_bonds_changed": {"broken": {"Hf–O": 3}, "made": {"Hf–O": 2}}, "neighbours_Å": "O 1.98, O 2.04, O 2.07, O 2.39", "guest's_Bader_charge_e": 1.4, "cell's_moment_μB": 0, "atoms_within_3.6_Å_of_the_guest_xyz": "O -1.63 -0.70 0.87; O 1.58 0.86 -0.96; O -1.25 1.45 -0.80; O 1.49 -1.28 1.36; O -0.26 0.05 -2.76; Si -1.49 1.11 -2.38; Hf -3.03 0.90 0.11; O -1.37 -2.40 -1.53; Si 2.77 1.65 -0.13; O 3.10 0.77 1.20; Si 0.99 -2.77 1.86; Si 3.07 -0.78 1.58"}, "cell 3": {"from_its_crystal_eV": -0.15, "charge_correction_in_that_eV": 0.78, "film's_bonds_changed": {"broken": {"Hf–O": 1}}, "neighbours_Å": "O 1.89, O 1.91, O 1.93", "guest's_Bader_charge_e": 1.39, "cell's_moment_μB": 0, "atoms_within_3.6_Å_of_the_guest_xyz": "O 0.28 1.14 1.49; O 0.65 -0.04 -1.80; O -1.19 -1.41 0.58; Si 2.31 -0.27 -1.75; O 2.85 0.68 -0.56; Si -2.50 -1.17 1.56; Si 1.17 0.81 2.85; O 2.63 -1.82 -1.42; O -1.53 3.21 0.32"}}}}, "run_times": ["the guest's starting places, by geometry alone, 3 runs: 7 to 11 s each on 4 vCPUs (AMD EPYC 9755).", "relaxations with a learned potential, and not DFT, 18 runs (109 atoms): 7 to 28 s each on one shared H100.", "relaxations at each charge, in r²SCAN at the searches' cutoff, in our DFT code, 3 runs (109 atoms): 68 to 75 s each on one H100.", "relaxations at each charge, in r²SCAN at the searches' cutoff, in our DFT code, 10 runs (109 atoms): 225 to 1,053 s each on 4 vCPUs (AMD EPYC 9755, AMD EPYC 9845).", "relaxations of the film with the guest taken out, in r²SCAN at the searches' cutoff, in our DFT code, 5 runs (108 atoms): 229 to 610 s each on 4 vCPUs (AMD EPYC 9755).", "single points in r²SCAN, then r²SCAN+rVV10, then PBEsol, with the search for lower states, in our DFT code, 12 runs (108 to 109 atoms): 147 to 281 s each on 8 vCPUs (AMD EPYC, AMD EPYC 9755).", "single points in HSE06, then DD-PBE0, with the search for lower states, in our DFT code, 3 runs (108 atoms): 18 to 23 s each on one H200.", "single points in r²SCAN, with the search for lower states, in our DFT code, 2 runs (108 atoms): 77 to 118 s each on 8 vCPUs (AMD EPYC 9755).", "single points in HSE06, then DD-PBE0, with the search for lower states, in our DFT code, 9 runs (109 atoms): 18 to 29 s each on one H100.", "the free atom in r²SCAN, in our DFT code (1 atoms): 19 s on 8 vCPUs (AMD EPYC).", "the free atom in r²SCAN+rVV10, in our DFT code (1 atoms): 18 s on 8 vCPUs (AMD EPYC).", "the free atom in PBEsol, in our DFT code (1 atoms): 8 s on 8 vCPUs (AMD EPYC).", "the free atom in HSE06, in our DFT code (1 atoms): 29 s on 8 vCPUs (AMD EPYC).", "the free atom in DD-PBE0, in our DFT code (1 atoms): 46 s on 8 vCPUs (AMD EPYC 9755).", "the guest's own crystal, relaxed in r²SCAN, in our DFT code (2 atoms): 11 s on 8 vCPUs (AMD EPYC).", "the guest's own crystal, relaxed in r²SCAN+rVV10, in our DFT code (2 atoms): 12 s on 8 vCPUs (AMD EPYC).", "the guest's own crystal, relaxed in PBEsol, in our DFT code (2 atoms): 8 s on 8 vCPUs (AMD EPYC)."]}